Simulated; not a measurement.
{"formula": "Ag2ClF2", "space_group": "Fddd", "property": "magnetic ground state among collinear orders", "method": {"name": "r²SCAN", "program": "dft", "known_error": "On insulators without a U in our tests, it told rightly whether a magnet has a net moment or is an antiferromagnet in 124 of 135, missed measured ordered moments by 0.4 μB on average, and gave an order to 9 of 22 that really have none. Its competing phases and elements may have used any of our builds. Put on one zero, their energies agreed within 0.13 meV per atom in nine of ten, but about one magnetic run in fifty ended in another state."}, "notes": ["The moments are spins alone, and a site's is that within a sphere whose radius is about 0.4 of its atom's shortest bond."], "caution": "Some of these results are doubtful; see the notes after them.", "structure": {"origin_choice": 2, "cell": {"a": 7.739, "b": 9.01, "c": 9.672}, "sites": [["Ag", "16f", 0.125, 0.4, 0.125], ["Cl", "8a", 0.125, 0.125, 0.125], ["F", "16g", 0.125, 0.125, 0.4842]], "relaxed_in": "r²SCAN", "starting_structure": "a calculated one from the Alexandria database"}, "values": {"magnetic_order": "antiferromagnetic", "kind_of_order_is_decided_in_this_method": true, "net_moment_μB_per_formula_unit": 0.0, "site_moments_μB": {"Ag": [0.23, -0.23], "Cl": [0.14, -0.14]}, "list_of_orders": [{"order": "the ground state's order (spins opposed in half of the Ag–Ag pairs at 3.58 Å, all at 3.90 Å and all of the bridged Ag–Ag pairs at 6.19 Å)", "energy_meV_per_magnetic_atom": -7.9}, {"order": "spins opposed in all of the Ag–Ag pairs at 3.58 Å, none at 3.90 Å and none of the bridged Ag–Ag pairs at 6.19 Å", "energy_meV_per_magnetic_atom": -3.8}, {"order": "spins opposed in half of the Ag–Ag pairs at 3.58 Å, none at 3.90 Å and all of the bridged Ag–Ag pairs at 6.19 Å", "energy_meV_per_magnetic_atom": 0.0}, {"order": "parallel spins", "energy_meV_per_magnetic_atom": 0}]}, "ground_state": {"method": "r²SCAN", "program": "dft", "energy_above_hull_meV_per_atom": 10}, "notes_on_the_results": {"notes": ["By their coarse meshes of k-points, the list's energies can be several meV off.", "Spins are opposed in half of the Ag–Ag pairs at 3.58 Å and in half at 3.83 Å. The spins form (100) layers 1.9 Å apart, two up and two down. The pairs that Cl bridges at over 140° are Ag–Cl–Ag at 4.96 Å (180°), all parallel; and Ag–Cl–Ag at 6.19 Å (172°), all opposed.", "This is the lowest state found from ten collinear starts. The list's distances and energies, per Ag, are from rougher runs with fewer k-points, on the structure relaxed from parallel spins. With the two compared states relaxed and with the full k-points, this state lies 8.4 meV per Ag below parallel spins. The list leaves out the state without moments, which lies at +9.0.", "In r²SCAN, a gap as narrow as this crystal's is often half the real one, or less."]}}